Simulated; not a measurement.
{"formula": "C17H14Cu2I2NP", "space_group": "P-1", "property": "spin–orbit splittings at the band edges", "method": {"name": "r²SCAN with spin–orbit coupling", "program": "dft", "known_error": "In our tests on 11 semiconductors with no atom heavier than tellurium, r²SCAN's split-off energies were typically 5% under the measured ones (in Carrier and Wei, arXiv:cond-mat/0403409), while its gaps are usually too narrow, and its spin splittings have had only one test against measurement (Sakano et al., arXiv:1205.3005)."}, "notes": ["The bands, and so the gap, were made self-consistent with spin–orbit coupling, with no atom moved.", "The crystal has an inversion, which with time reversal keeps every level twofold, so no band's spins are split.", "Coordinates of k are in the reciprocal axes of the conventional cell.", "The remaining notes are on the crystal's structure and ground state.", "r²SCAN binds monovalent Cu in halides too weakly against divalent Cu and the metal, by 0.3 to 0.5 eV for each Cu atom in our tests against measurement. So it makes the real CuCl, CuBr and CuI unstable, and halides with less Cu too stable.", "r²SCAN+rVV10 puts Cu's and Ag's filled d levels too high, so such a compound's gap is typically 0.6 to 1.1 eV too narrow, and can close."], "caution": "The crystal's structure or ground state is in some doubt; see the notes after the results.", "values": {"r²SCAN_gap_without_the_coupling_eV": 1.73, "r²SCAN_gap_with_the_coupling_eV": 1.7, "valence_top_at": "near k = (−0.17, 0.08, 0.08)", "conduction_bottom_at": "zone-boundary point k = (0, 0.5, 0.5)", "valence_spin_splitting_meV": 0, "valence_spin_splitting_coefficient_α_eV_Å": 0, "conduction_spin_splitting_meV": 0, "conduction_spin_splitting_coefficient_α_eV_Å": 0}, "structure": {"cell": {"a": 8.186, "b": 8.052, "c": 13.883, "alpha": 78.38, "beta": 87.62, "gamma": 89.36}, "sites": [["N", "2i", 0.1846, 0.2663, 0.3863], ["H", "2i", 0.022, 0.7263, 0.5247], ["H", "2i", 0.0096, 0.0259, 0.0903], ["H", "2i", 0.0978, 0.4314, 0.6032], ["H", "2i", 0.1247, 0.2821, 0.9534], ["H", "2i", 0.2023, 0.2733, 0.7793], ["H", "2i", 0.0814, 0.7249, 0.2585], ["H", "2i", 0.1192, 0.2089, 0.1933], ["H", "2i", 0.1899, 0.818, 0.0271], ["H", "2i", 0.2381, 0.5049, 0.0304], ["H", "2i", 0.3843, 0.4901, 0.6823], ["H", "2i", 0.3224, 0.5747, 0.2008], ["H", "2i", 0.4133, 0.0382, 0.8152], ["H", "2i", 0.428, 0.719, 0.934], ["H", "2i", 0.4802, 0.7879, 0.0752], ["Cu", "2i", 0.2476, 0.0429, 0.4596], ["Cu", "2i", 0.4421, 0.9383, 0.5942], ["C", "2i", 0.0095, 0.509, 0.3701], ["C", "2i", 0.0512, 0.3452, 0.4144], ["C", "2i", 0.1376, 0.0148, 0.1083], ["C", "2i", 0.1082, 0.5949, 0.293], ["C", "2i", 0.206, 0.3771, 0.9108], ["C", "2i", 0.2491, 0.3722, 0.8133], ["C", "2i", 0.1995, 0.1182, 0.1672], ["C", "2i", 0.2381, 0.8974, 0.0737], ["C", "2i", 0.2695, 0.5026, 0.9539], ["C", "2i", 0.2431, 0.5119, 0.2611], ["C", "2i", 0.2783, 0.3481, 0.3093], ["C", "2i", 0.3528, 0.4939, 0.7586], ["C", "2i", 0.3762, 0.6231, 0.8998], ["C", "2i", 0.3623, 0.1015, 0.1939], ["C", "2i", 0.4183, 0.6198, 0.8018], ["C", "2i", 0.4004, 0.8801, 0.1005], ["C", "2i", 0.4615, 0.9793, 0.1616], ["P", "2i", 0.4506, 0.2227, 0.2762], ["I", "2i", 0.1409, 0.024, 0.6451], ["I", "2i", 0.3911, 0.7624, 0.4512]], "relaxed_in": "r²SCAN+rVV10", "starting_structure": "a measured one from the Crystallography Open Database"}, "ground_state": {"method": "r²SCAN+rVV10", "program": "dft", "energy_above_hull_meV_per_atom": 182, "magnetic_order": "none"}, "notes_on_the_results": {"notes": ["Without the coupling, neither edge is a threefold level that lies clear of the other bands, so no split-off energy is given.", "The remaining notes are on the crystal's structure and ground state.", "The crystal's relaxation moved far from the starting structure.", "Its volume ends 6% smaller than in the measured structure from which it began. The calculation leaves out thermal and zero-point expansion."]}, "run_times": {"this_property": ["r²SCAN single point, 2 runs (74 atoms): 7 s (12 k-points) and 21 s (50 k-points) on 16 vCPUs (AMD EPYC).", "r²SCAN single point with band energies, 3 runs (74 atoms, 12 k-points): from 25 s (bands at 53 k-points) to 32 s (bands at 62 k-points) on 16 vCPUs, summing to 82 s.", "r²SCAN+SOC single point with band energies (74 atoms, 12 k-points, with a search for the band edges over many further k-points): 34 s on 16 vCPUs (AMD EPYC).", "Together these used 38 vCPU-minutes."]}}